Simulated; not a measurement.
{"formula": "RbCuZrSe2S", "space_group": "Cmcm", "property": "orbital make-up of the electronic states", "method": {"name": "r²SCAN, with Löwdin's projections of the states", "program": "our DFT code", "known_error": "In our tests on 61 crystals, our DFT code and VASP agreed within 0.05 eV on a centre and 1 point on a share nine times in ten, but another choice of orbitals often changes a share by 10 to 60% of itself, and typically moves a centre by 0.1 eV, or by 0.3 for an early metal's d and 0.7 for a metal's p."}, "notes": ["Our DFT code projects the states on free atoms' orbitals, made orthogonal by Löwdin's method, and our own script averages over energy, so counts and shares are approximate.", "A shell's centre is the mean energy of the middle 80% of its filled states, over all its element's atoms, and its marks are the means around their 10% and 90% points. Its count includes its share of the bonds, so a formally empty shell has one too.", "Energies are from the valence-band top, and states are counted down to −12 eV, or −17 for Rb 4p, Zr 4d, Se 4p and S 3p. A shell may have gaps between its marks, so its centre is a mean and needn't be a level. Weight in a distant band can pull a mark far out, and the centre too.", "The shares of the highest filled and the lowest empty state are means over any states that are degenerate with them. Those within 0.3 eV can differ, since a flatter band nearby can outweigh that state.", "The rest of the states lies in shells that aren't named, such as most elements' outer s, or in no orbital, as between the atoms. Most metals' empty p shells aren't projected on, so their neighbours' counts and shares take in part of that weight.", "These states are calculated without spin–orbit coupling, which would split Rb 4p and Se 4p.", "The remaining notes are on the crystal's structure and ground state.", "r²SCAN puts Cu's and Ag's filled d levels too high, so such a compound's gap is typically 0.6 to 1.1 eV too narrow, and can close."], "values": {"filled_shells": {"Rb 4p": {"electrons_per_atom": 6.0, "centre_eV": -11.36, "lower_mark_eV": -11.6, "upper_mark_eV": -11.3}, "Cu 3d": {"electrons_per_atom": 9.7, "centre_eV": -2.38, "lower_mark_eV": -3.9, "upper_mark_eV": -0.9}, "Zr 4d": {"electrons_per_atom": 2.7, "centre_eV": null, "lower_mark_eV": null, "upper_mark_eV": -1.4}, "Se 4p": {"electrons_per_atom": 4.8, "centre_eV": -2.92, "lower_mark_eV": -4.5, "upper_mark_eV": -1.0}, "S 3p": {"electrons_per_atom": 4.9, "centre_eV": -3.67, "lower_mark_eV": -5.3, "upper_mark_eV": -0.9}}, "shares_within_0.3_eV_of_the_valence_band_top_percent": {"Cu 3d": 35, "S 3p": 31, "Se 4p": 27, "Zr 4d": 4, "the rest": 2}, "shares_within_0.3_eV_of_the_conduction_band_bottom_percent": {"Zr 4d": 76, "Se 4p": 13, "Cu 3d": 2, "S 3p": 1, "the rest": 8}, "shares_of_the_highest_filled_state_percent": {"S 3p": 35, "Cu 3d": 33, "Se 4p": 30, "the rest": 1}, "shares_of_the_lowest_empty_state_percent": {"Zr 4d": 77, "Se 4p": 9, "Cu 3d": 3, "S 3p": 1, "the rest": 10}}, "structure": {"cell": {"a": 3.869, "b": 15.095, "c": 9.983}, "sites": [["Rb", "4c", 0, 0.2635, 0.25], ["Cu", "4c", 0, 0.5325, 0.25], ["Zr", "4a", 0, 0, 0], ["Se", "8f", 0, 0.3783, 0.5502], ["S", "4c", 0, 0.9468, 0.25]], "relaxed_in": "r²SCAN", "starting_structure": "a calculated one from the Open Quantum Materials Database"}, "ground_state": {"method": "r²SCAN", "program": "our DFT code", "energy_above_hull_meV_per_atom": 0, "magnetic_order": "none"}, "notes_on_the_results": {"notes": ["Part of Zr 4d lies far down, among the s bands, which pull its lower mark down to −9.6 eV, and can pull its centre too, which comes out at −3.60 eV, so neither is given as a value.", "The highest energy at which Rb 4p holds most of the states is −11.16 eV, and the next band begins 5.15 eV above that."]}, "run_times": {"this_property": ["Our DFT code, r²SCAN single point with density of states (12 atoms, 192 k-points, 1,350-point k-mesh for the density of states): 61 s on 16 vCPUs (Intel Xeon)."]}}